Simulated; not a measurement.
{"formula": "Y2ScAlO6", "space_group": "P2_1/c", "property": "lattice thermal conductivity", "of": {"temperature_K": 600}, "method": {"name": "the phonons' Boltzmann equation with three-phonon, four-phonon and isotope scattering, and wave-like tunnelling between branches, on forces from r²SCAN", "program": "The DFT code, phono3py 4.13 and FourPhonon 1.3, with our own scripts for the force constants", "known_error": "In our test of r²SCAN near 300 K on 44 crystals that are bonded in three dimensions, it lay typically 13% above single crystals' measured values and 50% above polycrystals', and one in ten was off by a factor of 2."}, "notes": ["The crystal is taken as perfectly ordered, and any mixing of its elements on one kind of site, as in a solid solution, would usually lower the conductivity, and greatly if their masses differ widely.", "The conductivity is a mean over directions, for the perfect lattice as it is at 0 K, whether or not that survives to this temperature.", "The force constants were fitted to the forces in 70 randomly displaced supercells, with Born charges found by perturbation theory with r²SCAN.", "The strongest bonds set the cubic forces' share, which says little of a loosely held atom.", "The carriers' medians are weighted by the heat that each mode carries, and that of the free path needn't be the product of the other two. These medians follow whichever modes still carry the heat, so more scattering can raise them.", "Branches are counted from the lowest at each wavevector.", "The phonons' mesh has 315 wavevectors, and a listed mode's share of the heat is that of all its equivalent wavevectors together. The modes nearest Γ also stand for the longer waves that the mesh misses, so their shares, and those of the lowest frequencies, depend on the mesh.", "Tunnelling between branches is in the conductivity, and is left out of the shares of the heat and of the medians.", "Wavevectors q are in the reciprocal axes of the conventional cell.", "The remaining notes are on the crystal's structure and ground state.", "The gap in r²SCAN is typically 20 to 30% too narrow, by our tests."], "structure": {"cell": {"a": 5.293, "b": 5.548, "c": 9.266, "beta": 124.55}, "sites": [["Y", "4e", 0.2666, 0.062, 0.7498], ["Sc", "2a", 0, 0, 0], ["Al", "2d", 0.5, 0, 0.5], ["O", "4e", 0.1537, 0.039, 0.2617], ["O", "4e", 0.2624, 0.6884, 0.0544], ["O", "4e", 0.3736, 0.2083, 0.0584]], "relaxed_in": "r²SCAN", "starting_structure": "a calculated one from the Alexandria database"}, "values": {"conductivity_W_per_m_K": 3.5, "conductivity_by_axis_W_per_m_K": {"a": 3.6, "b": 3.3, "c": 3.6}, "principal_conductivities_W_per_m_K": [3.3, 3.5, 3.6], "isotopically_pure_conductivity_W_per_m_K": 3.5, "conductivity_in_100_nm_grains_W_per_m_K": 2.8, "conductivity_by_axis_within_one_100_nm_grain_W_per_m_K": {"a": 2.9, "b": 2.7, "c": 2.9}, "frequency_below_which_heat_is_carried_in_100_nm_grains_cm-1": {"50%": 88, "90%": 342}, "percent_of_heat_by_the_lowest_three_branches_in_100_nm_grains": 68, "lattice_thermal_diffusivity_mm2_per_s": 1.0, "isochoric_heat_capacity_MJ_per_m3_K": 3.42, "heat_carriers": {"median_free_path_nm": 22, "median_speed_km_per_s": 4.0, "median_lifetime_ps": 4.2, "percent_of_heat_capacity_that_carries_half_the_heat": 0.35}, "frequency_below_which_heat_is_carried_cm-1": {"50%": 73, "90%": 296}, "percent_of_heat_by_frequency_cm-1": {"0 to 50": 18, "50 to 100": 52, "100 to 150": 10, "150 to 200": 5, "200 to 250": 3, "250 to 300": 3, "300 to 350": 2, "350 to 400": 2, "400 to 450": 1, "over 450": 4}, "percent_of_heat_by_branch": {"1": 22, "2": 27, "3": 27, "4": 2, "5": 1, "6": 1, "7 to 60": 21}, "modes_that_carry_the_most_heat": [{"branch": 3, "at": "q = (1/9, 0, 0)", "equivalent_wavevectors": 2, "frequency_cm-1": 66, "speed_km_per_s": 7.4, "lifetime_ps": 11, "percent_of_heat": 4.6}, {"branch": 3, "at": "q = (1/9, 0, −1/5)", "equivalent_wavevectors": 2, "frequency_cm-1": 63, "speed_km_per_s": 7.7, "lifetime_ps": 10, "percent_of_heat": 4.4}, {"branch": 3, "at": "q = (0, 1/7, 0)", "equivalent_wavevectors": 2, "frequency_cm-1": 67, "speed_km_per_s": 7.3, "lifetime_ps": 8.4, "percent_of_heat": 3.9}, {"branch": 3, "at": "q = (0, 1/7, 1/5)", "equivalent_wavevectors": 4, "frequency_cm-1": 97, "speed_km_per_s": 7.0, "lifetime_ps": 4.2, "percent_of_heat": 2.8}, {"branch": 2, "at": "q = (0, 1/7, 0)", "equivalent_wavevectors": 2, "frequency_cm-1": 44, "speed_km_per_s": 5.0, "lifetime_ps": 13, "percent_of_heat": 2.8}, {"branch": 3, "at": "q = (0, 0, 1/5)", "equivalent_wavevectors": 2, "frequency_cm-1": 66, "speed_km_per_s": 7.1, "lifetime_ps": 6.9, "percent_of_heat": 2.7}, {"branch": 2, "at": "q = (1/9, 0, −1/5)", "equivalent_wavevectors": 2, "frequency_cm-1": 36, "speed_km_per_s": 4.4, "lifetime_ps": 17, "percent_of_heat": 2.5}, {"branch": 2, "at": "q = (0, 0, 1/5)", "equivalent_wavevectors": 2, "frequency_cm-1": 43, "speed_km_per_s": 4.8, "lifetime_ps": 14, "percent_of_heat": 2.4}], "heat_capacity_weighted_anharmonic_linewidth_percent_of_frequency": 4.0, "cubic_forces_at_classical_thermal_displacements_percent_of_harmonic": 18, "four_phonon_percent_of_heat_carrying_phonons_scattering": 10, "tunnelling_percent_of_conductivity": 22}, "ground_state": {"method": "r²SCAN", "program": "dft", "energy_above_hull_meV_per_atom": 31, "magnetic_order": "none"}, "notes_on_the_results": {"notes": ["The direction of the lowest principal value lies along b.", "The conductivity would be 9% higher without four-phonon scattering, and unchanged in the relaxation-time approximation.", "Our own correction for the longest sound waves, which phono3py's mesh samples poorly, gives 15% of the conductivity.", "The grains' walls are taken to scatter every phonon. The conductivity in grains includes 0.77 W/(m K) of tunnelling, which was calculated again with the walls' scattering added to the modes' widths. The values by axis within one grain include tunnelling.", "Tunnelling isn't calculated again for the mean values without four-phonon scattering and with one isotope of each element, but is held at 0.77 W/(m K).", "By the fitted force constants, the lowest optical mode at Γ is 116 cm⁻¹, with 76% of its kinetic energy on Y and 16% on O; and the lowest mode of the waves that double the cell, at q = (0, 0, 1/2), is 89 cm⁻¹, moving the atoms mostly along a, with 60% of its kinetic energy on Y, 23% on O and 13% on Sc. A mode can be low because its atoms are heavy, so these shares needn't show which atom is held most loosely.", "A separate calculation of its harmonic spectrum, by frozen waves, found no imaginary mode at its own wavevectors."]}, "run_times": {"this_property": ["Drawing of randomly displaced supercells: 3 s on 4 vCPUs (Intel Xeon).", "r²SCAN single point, 68 runs: from 7 s (80 atoms, 4 k-points) to 25 s (100 atoms, 2×2×2 k-mesh) on 16 vCPUs (AMD EPYC), summing to 13 min.", "r²SCAN single point, 6 runs (60 atoms, 6 k-points): 18 to 20 s each on 4 vCPUs (AMD EPYC), summing to 1.9 min.", "r²SCAN DFPT permittivity and Born charges with their ground state (20 atoms, 48 k-points, further k-points of its own for the field's response): 13 s on 16 vCPUs (AMD EPYC).", "phono3py and FourPhonon, phonon Boltzmann transport with three-phonon scattering and randomly sampled four-phonon processes, after a fit of force constants to given forces (20 atoms, 315 three-phonon q-points): 8.0 min on 16 vCPUs (AMD EPYC).", "Together these used 5.9 vCPU-hours."]}}